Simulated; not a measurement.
{"formula": "Sc2(CN2)3", "space_group": "R-3c", "property": "dielectric response", "method": {"name": "r²SCAN perturbation theory, at 0 K", "program": "dft", "known_error": "In our tests against measurements, in r²SCAN, electronic permittivities under 5, in transition metals' compounds, were typically 10% off (4 crystals), and static ones under 20 were 4% off (85, mostly measured at room temperature)."}, "notes": ["The indices and the reflectance, at normal incidence, hold well below the gap and above the vibrations, and the polarisability is by Clausius and Mossotti's relation. A single permittivity is a mean over directions, and the single index and the reflectance follow from the mean electronic permittivity. The principal indices are listed lowest first, and the birefringence is their spread.", "Tensors have x along a and y in the plane of a and b, and a Born tensor is that of the atom at its site's listed position, with a row for each direction of the field.", "The listed frequencies are harmonic, at Γ and transverse, with each degenerate set given once. Stability away from Γ wasn't calculated.", "The remaining notes are on the crystal's structure and ground state.", "The gap in r²SCAN is typically 20 to 30% too narrow, by our tests."], "structure": {"cell": {"a": 5.959, "c": 28.959}, "sites": [["Sc", "12c", 0, 0, 0.1649], ["C", "18e", 0.3026, 0, 0.25], ["N", "36f", 0.0011, 0.4022, 0.957]], "relaxed_in": "r²SCAN", "starting_structure": "a calculated one from the Materials Project"}, "values": {"static_permittivity": 11.2, "electronic_permittivity": 4.33, "ionic_permittivity": 6.9, "refractive_index": 2.08, "principal_refractive_indices": [1.815, 1.815, 2.528], "birefringence": 0.713, "reflectance_below_the_gap": 0.123, "electronic_polarisability_Å3_per_formula_unit": 18.6, "static_permittivity_tensor": [[7.62, 0, 0], [0, 7.62, 0], [0, 0, 18.4]], "electronic_permittivity_tensor": [[3.29, 0, 0], [0, 3.29, 0], [0, 0, 6.39]], "born_charges_e": [{"site": "Sc", "mean": 4.44, "tensor": [[3.79, 0.13, 0], [-0.13, 3.79, 0], [0, 0, 5.73]]}, {"site": "C", "mean": 2.04, "tensor": [[0.09, 0, 0], [0, 0.74, -1.86], [0, -1.6, 5.3]]}, {"site": "N", "mean": -2.5, "tensor": [[-1.85, -0.23, 1.15], [-0.35, -1.1, -0.71], [1.0, -0.86, -4.56]]}], "infrared_active_frequencies_cm-1": [77, 134, 210, 262, 285, 331, 338, 369, 468, 635, 646, 679, 1362, 2060, 2082], "permittivity_that_each_adds": [0.0, 0.01, 0.18, 0.05, 1.11, 3.59, 0.78, 0.51, 0.02, 0.13, 0.0, 0.08, 0.0, 0.05, 0.39], "other_optical_frequencies_cm-1": [130, 140, 173, 174, 193, 197, 206, 245, 309, 328, 353, 361, 371, 371, 377, 410, 432, 634, 638, 680, 698, 709, 1372, 1375, 1384, 2056, 2275], "highest_polar_longitudinal_frequency_cm-1": 2270}, "ground_state": {"method": "r²SCAN", "program": "dft", "energy_above_hull_meV_per_atom": 0, "magnetic_order": "none"}, "notes_on_the_results": {"notes": ["Of the 6.90 that the ions add to the mean permittivity, 3.59 comes from the vibration at 331 cm⁻¹ (kinetic energy 54% Sc and 37% N), 1.11 from that at 285 cm⁻¹ (60% N, 25% Sc and 14% C) and 0.78 from that at 338 cm⁻¹ (53% N, 26% Sc and 21% C). The lowest vibration that adds 0.1 or more is at 210 cm⁻¹ (64% N and 27% C), and adds 0.18. The polar vibrations' mean frequency, weighted by what each adds and taken over inverse squares, is 332 cm⁻¹.", "The lowest optical vibration's kinetic energy is 50% N and 50% Sc, and the highest one's 69% C and 31% N.", "The structure's symmetry forbids piezoelectricity."]}, "run_times": {"this_property": ["r²SCAN DFPT Γ-point phonons, permittivity and Born charges with their ground state (22 atoms, 32 k-points, 144-point k-mesh for the field's response in a reduced basis): 7.5 min on 16 vCPUs (AMD EPYC)."]}}